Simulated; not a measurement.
{"formula": "WNiIr2", "space_group": "Pmmm", "property": "electric field gradients and quadrupole couplings", "method": {"name": "r²SCAN", "program": "our DFT code", "known_error": "These runs use our DFT code's usual PAW data, as the ground state did."}, "notes": ["The gradients are for atoms at rest. Vzz is the tensor's principal value of largest size. A coupling is the size of eQVzz/h, for the isotope's tabulated quadrupole moment Q (Stone, IAEA, INDC(NDS)-0833, 2021).", "Spin–orbit coupling is left out, which can move the gradients at and beside W and Ir. In our tests it moved some heavy elements' by next to nothing, and Bi's in Bi₂Se₃ by over half.", "We haven't compared a gradient at W with measurement, so the known error doesn't cover it.", "The gradients are those of the magnetic state, whose order, uneven filling of the orbitals or slight distortion can give a site a gradient or an asymmetry that the structure's symmetry forbids. Where it makes a site's atoms differ, the largest is given. An NQR line leaves out the hyperfine field of that order, which would split it."], "caution": "Some of these results are doubtful; see the notes after them.", "values": {"sites": {"W": {"Vzz_1e21_V_per_m2": 11.9, "asymmetry": 0.9}, "Ni": {"Vzz_1e21_V_per_m2": -3.36, "asymmetry": 0.79, "isotope": "61Ni", "quadrupole_coupling_size_MHz": 13.2, "highest_NQR_line_MHz": 7.25}, "Ir": {"Vzz_1e21_V_per_m2": 5.14, "asymmetry": 0.34, "Vzz_axis": "along b", "isotope": "191Ir", "quadrupole_coupling_size_MHz": 101, "highest_NQR_line_MHz": 51.7}}}, "structure": {"cell": {"a": 2.738, "b": 3.691, "c": 5.438}, "sites": [["W", "1a", 0, 0, 0], ["Ni", "1c", 0, 0, 0.5], ["Ir", "2t", 0.5, 0.5, 0.2607]], "relaxed_in": "r²SCAN", "starting_structure": "a calculated one from the Alexandria database"}, "ground_state": {"method": "r²SCAN", "program": "our DFT code", "energy_above_hull_meV_per_atom": 101, "magnetic_order": "ferromagnetic", "kind_of_order_is_decided_in_this_method": false}, "notes_on_the_results": {"notes": ["By Löwdin's projections in our DFT code, Ir's d orbitals hold 7.93 electrons, and dxy + dx²−y² − (dxz + dyz)/2 − dz² is −0.05, with z along the axis of Vzz. These counts move charge from anions to cations, so they compare only between sites with like neighbours, and to about 0.03 electron. A positive imbalance makes Vzz more positive, but uneven p orbitals, which aren't counted, often outweigh it.", "The gradient at Ir is less sure than the known error says.", "The gradient at Ni is less sure than the known error says. In our repeats of gradients over 0.3 × 10²¹ V/m² that passed our other checks, our DFT code's and VASP's sizes differed by over a quarter at 17 of 48 sites of Ni, against 4% of the sites of most other elements.", "At W and Ni, a coarser mesh of k-points may change the gradient by up to a quarter, or by 0.04 × 10²¹ V/m² where it is small.", "Where the asymmetry is near 1, Vzz's sign and axis say little.", "The remaining notes are on the crystal's structure and ground state.", "The crystal lies 101 meV per atom above another structure of this formula, one from our own calculations in space group Pmmn.", "The magnetic order is undecided, since the lowest states are too close to rank with confidence. DFT often gives a metal weak moments that the real one lacks, so this one's may not be real.", "Spin–orbit coupling takes the ground state's largest spin moment from 0.36 to 0.17 μB."]}, "run_times": {"this_property": ["Our DFT code, r²SCAN single point with electric field gradients (4 atoms, 17,864 k-points, spin-polarised): 54 s on 16 vCPUs (AMD EPYC).", "Our DFT code, r²SCAN single point with electric field gradients on a coarser k-mesh as a check (4 atoms, 7,040 k-points, spin-polarised): 75 s on 16 vCPUs (Intel Xeon).", "Our DFT code, r²SCAN single point (4 atoms, 3,900 k-points, spin-polarised): 66 s on 16 vCPUs (Intel Xeon).", "Together these used 52 vCPU-minutes."]}}